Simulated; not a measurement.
{"formula": "CsAgAmTe3", "space_group": "Cmcm", "property": "magnetic ground state among collinear orders", "method": {"name": "r²SCAN+rVV10", "program": "dft", "known_error": "On compounds of Ce, Yb and the actinides in our tests, it told rightly whether a magnet has a net moment or is an antiferromagnet in 29 of 41, and gave moments to 30 of 43 that have no magnetic order."}, "notes": ["The moments are spins alone, and a site's is that within a sphere whose radius is about 0.4 of its atom's shortest bond.", "A label such as Te1 counts that element's sites, in the structure's order.", "The values with spin–orbit coupling rest on a further run, with no atom moved and the spins started along c. All the others leave it out.", "Nearly all the compounds of Am from which the hull is built are copies of like elements' compounds, so a missing competing phase is likelier than usual.", "A partly filled 5f shell has several states in r²SCAN, and a calculation can end in one that is up to 0.1 eV per atom above the lowest, with another gap and another ranking of the magnetic orders. In our tests, r²SCAN's volumes for metals with moments on americium ran from 4 to 15% too large. In our tests against measurement, r²SCAN bound trivalent americium too weakly, by about 0.8 eV for each Am atom, and tetravalent by 0.4. So it can make americium divalent where it really isn't.", "The moments on americium are the spins alone, without the orbital moment. In trivalent americium, the usual kind, the orbital moment cancels the spin, so americium may really have no moment.", "DFT can miss strong correlation in the 5f bands of americium, so the real states at the Fermi level may be quite different.", "r²SCAN+rVV10 can give a metal moments that are too large, or that the real one lacks, and can choose the wrong order."], "caution": "Some of these results are doubtful; see the notes after them.", "values": {"magnetic_order": "antiferromagnetic", "kind_of_order_is_decided_in_this_method": true, "net_moment_μB_per_formula_unit": 0.0, "site_moments_μB": {"Ag": [0.1, -0.1], "Am": [6.07, -6.07], "Te1": [0.21, -0.21], "Te2": [0.21, -0.21]}, "with_spin_orbit": {"sizes_of_spin_moments_μB": {"Am": 5.83, "Te": 0.17}}, "without_it_on_the_same_k_points": {"sizes_of_spin_moments_μB": {"Am": 6.06, "Te": 0.21}}, "list_of_orders": [{"order": "the ground state's order (spins opposed in none of the Am–Am pairs at 4.51 Å, none at 5.79 Å and all at 8.55 Å)", "energy_meV_per_magnetic_atom": -7.5}, {"order": "parallel spins", "energy_meV_per_magnetic_atom": 0}, {"order": "spins opposed in none of the Am–Am pairs at 4.51 Å, half at 5.79 Å and all at 8.55 Å", "energy_meV_per_magnetic_atom": 21}, {"order": "spins opposed in none of the Am–Am pairs at 4.51 Å, half at 5.79 Å and none at 8.55 Å", "energy_meV_per_magnetic_atom": 21}, {"order": "spins opposed in none of the Am–Am pairs at 4.51 Å, all at 5.79 Å and all at 8.55 Å", "energy_meV_per_magnetic_atom": 46}]}, "structure": {"cell": {"a": 4.51, "b": 16.437, "c": 11.588}, "sites": [["Cs", "4c", 0, 0.2527, 0.25], ["Ag", "4c", 0, 0.5417, 0.25], ["Am", "4a", 0, 0, 0], ["Te", "4c", 0, 0.9384, 0.25], ["Te", "8f", 0, 0.3735, 0.545]], "relaxed_in": "r²SCAN+rVV10", "starting_structure": "a guess, made by putting other elements into a known structure and scaling its cell"}, "ground_state": {"method": "r²SCAN+rVV10", "program": "dft", "energy_above_hull_meV_per_atom": 40}, "notes_on_the_results": {"notes": ["By their coarse meshes of k-points, the list's energies can be several meV off.", "Spins are parallel out to 7.34 Å, and opposed in all of the Am–Am pairs at 8.52 Å and in none at 9.02 Å. The spins form alternating (010) layers, 8.2 Å apart. The pairs that Te bridges at over 140° are Am–Te–Am at 5.79 Å (141°), all parallel.", "This is the lowest state found from nine collinear starts. The list's distances and energies, per Am, are from rougher runs with fewer k-points, on the structure relaxed from parallel spins. With the two compared states relaxed and with the full k-points, this state lies 8.7 meV per Am below parallel spins. The list leaves out further states, from +48 up."]}}